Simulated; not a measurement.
{"formula": "Sm(NH2SO3)3·2H2O", "space_group": "P-1", "property": "surface energy and band edges", "of": {"face": "(0 1 -1)", "termination": "O (out of HO), with H at 0.95 Å, H (out of HO) at 1.11 Å and O at 1.37 Å beneath it as cut"}, "method": {"name": "r²SCAN+rVV10 on a slab, with HSE06 for the band edges that are marked so", "program": "our DFT code", "known_error": "In our tests on ten faces, ionisation energies were on average 0.4 eV off in HSE06 and 0.8 in r²SCAN, and up to 1.1 and 1.7 too low (MgO), and seven faces' affinities 0.3 and 0.4 eV off on average, and up to 0.9 and 1.2; the surface energy is untested."}, "notes": ["The band edges are the crystal's own, and leave out the face's states in the gap.", "Layers, chains or molecules can stay where the learned potential left them, with forces under the limit, so the outer atoms' moves are unsure.", "The cut isn't flat, but goes round some atoms.", "The band edges leave out the 4f levels of Sm, which may really lie in the gap and set the ionisation energy or the affinity.", "The slab is bare and stoichiometric. A learned potential (PET-OMat) chose its cut and starting positions, from which r²SCAN+rVV10 relaxed it, with its middle held. A reconstruction may have been missed.", "The remaining notes are on the crystal's structure and ground state.", "Sm is calculated as trivalent, with its 4f electrons held in the core, so their moment and levels are left out. Its PAW file is pslibrary's, regenerated with an added f projector that was set by agreement with VASP.", "Sm's empty 4f level may really lie below the conduction band, and narrow the gap.", "The gap in r²SCAN+rVV10 is usually too narrow, unless a real 4f level lies inside it."], "caution": "Some of these results are doubtful; see the notes after them.", "values": {"surface_energy_J_per_m2": 0.39, "ionisation_energy_eV": 8.1, "electron_affinity_eV": 1.86, "ionisation_energy_hse06_eV": 8.95, "electron_affinity_hse06_eV": 1.42, "gap_at_face_eV": 5.79, "filled_surface_states_above_valence_top_eV": 0.45, "tensile_surface_stress_averaged_over_directions_N_per_m": 0.2, "outer_atoms_move_out_from_slab_middle_A": {"O": 0.02}}, "structure": {"cell": {"a": 7.733, "b": 8.908, "c": 9.094, "alpha": 117.66, "beta": 94.5, "gamma": 92.37}, "sites": [["Sm", "2i", 0.2227, 0.3773, 0.215], ["N", "2i", 0.2173, 0.9122, 0.254], ["N", "2i", 0.2326, 0.3302, 0.6946], ["N", "2i", 0.3209, 0.8665, 0.738], ["H", "2i", 0.1209, 0.9732, 0.3247], ["H", "2i", 0.1311, 0.2427, 0.6232], ["H", "2i", 0.1923, 0.4498, 0.7501], ["H", "2i", 0.2791, 0.0231, 0.1391], ["H", "2i", 0.3013, 0.0236, 0.9652], ["H", "2i", 0.3267, 0.3257, 0.8794], ["H", "2i", 0.3184, 0.9007, 0.3267], ["H", "2i", 0.3874, 0.7858, 0.7674], ["H", "2i", 0.3956, 0.9036, 0.6709], ["H", "2i", 0.5068, 0.3469, 0.9895], ["S", "2i", 0.1369, 0.7651, 0.6206], ["S", "2i", 0.1393, 0.7234, 0.1044], ["S", "2i", 0.3944, 0.3226, 0.5843], ["O", "2i", 0.0297, 0.2457, 0.9546], ["O", "2i", 0.0345, 0.7374, 0.7359], ["O", "2i", 0.0663, 0.88, 0.5638], ["O", "2i", 0.1202, 0.6058, 0.1754], ["O", "2i", 0.1737, 0.602, 0.4845], ["O", "2i", 0.2643, 0.6724, 0.9823], ["O", "2i", 0.3079, 0.0951, 0.0866], ["O", "2i", 0.323, 0.2884, 0.4169], ["O", "2i", 0.3806, 0.3439, 0.989], ["O", "2i", 0.4942, 0.1859, 0.5775], ["O", "2i", 0.4871, 0.4926, 0.6797]], "relaxed_in": "r²SCAN+rVV10", "starting_structure": "a calculated one from the Materials Project", "slab": {"atoms": 168, "thickness_A": 23.1, "surface_cell": {"a": 7.73, "b": 9.32, "gamma": 83.3}}}, "ground_state": {"method": "r²SCAN+rVV10", "program": "our DFT code", "energy_above_hull_meV_per_atom": 70, "magnetic_order_without_4f_moments": "none"}, "notes_on_the_results": {"notes": ["Relaxing moves O atoms by up to 1.0 Å, so the values are of a face that has rearranged, and may no longer end as it was cut.", "The gap is wider than any in our tests, so the band edges may be off by more than in those.", "The cut breaks 2.8 Sm–O (2.38 Å) bonds per nm², besides 2.8 H···N (1.80 Å) and 2.8 H···O (1.99 Å) hydrogen bonds, for the two new faces together."]}, "run_times": {"this_property": ["The learned potential PET-OMat, first guess at the structure, which DFT may not use (56 atoms): 23 s on 4 vCPUs (AMD EPYC).", "The learned potential PET-OMat, screening and relaxations of candidate slabs, 4 runs: from 4.8 min (at most 128 atoms, 1 face) to 15 min (at most 128 atoms, 9 faces) on 16 vCPUs, summing to 35 min.", "Our DFT code, r²SCAN+rVV10 relaxation in a fixed cell, 5 runs (cell with vacuum): from 45 s (112 atoms, 4 k-points, 9 steps) to 2.1 min (168 atoms, 6 k-points, 9 steps) on 16 vCPUs, summing to 6.2 min.", "Our DFT code, r²SCAN+rVV10 single point, 10 runs: from 9 s (56 atoms, 36 k-points) to 60 s (168 atoms, 9 k-points, cell with vacuum) on 16 vCPUs, summing to 4.9 min.", "Our DFT code, r²SCAN+rVV10 single point with band energies, 4 runs: from 5 s (56 atoms, 12 k-points, bands at 1 k-point) to 1.8 min (168 atoms, 9 k-points, bands at 17 k-points, cell with vacuum) on 16 vCPUs, summing to 3.1 min.", "Our DFT code, HSE06 single point with band energies (56 atoms, 12 k-points, bands at 2 k-points): 6.1 min on 16 vCPUs (AMD EPYC).", "Our DFT code, HSE06 single point, 2 runs (112 atoms, 4 k-points, cell with vacuum): 27 to 33 min each on 32 vCPUs.", "Together these used 47 vCPU-hours.", "These runs were for 3 cuts of its faces together."]}}